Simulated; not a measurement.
{"material": "TiN(001) on YB₂(10−11) (aluminium diboride structure)", "family": "metal films on ceramics with which they would react", "design": {"metal": "TiN(001)", "substrate": "YB2(10-11)"}, "interface": "TiN(001) on YB₂(10−11) (aluminium diboride structure)", "metal_structure": "rock salt", "model": "A clean film on a clean face, at 0 K. It is strained to a common cell with at least six of its atoms to a layer, and never to a smaller one or a multiple of that, even where the two lattices match, so it usually meets the face at many different sites. The work of adhesion is the work to part them, or twice the metal's surface energy if that is less. The contact angle follows from it by the Young–Dupré equation.", "method": "r²SCAN+rVV10 with PAW at 450 eV, in the DFT code. The learned potential PET-MAD searched for the face's reconstruction and the film's placing, and DFT relaxed the lowest that it found, with the ceramic's lower half held and the film's outer layers rigid. There is no dipole correction. Each material's crystal and surface energy, and an insulator's band edges, were calculated once beforehand, and aren't among this design's timed runs.", "check_against_measurements": {"summary": "This method failed its check. On 45 pairs that would react, changes in the work of adhesion were 1.3 J/m² from those of liquid drops, mostly read at second hand, where 0.45 was allowed and predicting none gives 0.94. Under half of the large changes had the right sign. The drops' works were divided by 0.78, for temperature. A real drop lies on the products of its reaction, while this film lies on the unreacted crystal. The angle was not scored, and the height and any barrier are unchecked.", "properties": {}}, "known_limit": "The work to part is the strained film's, while the metal's surface energy is the unstrained one. The contact angle, the cap on the work of adhesion and any interface energy therefore mix the two, and may be biased where the strain changes the film's area by over 5%, as it does in this cell. The size of that bias wasn't calculated.", "warnings": ["The film is perfectly ordered, and none of its elements is let gather at a face. Its contact angle is only formal."], "work_of_adhesion_J_per_m2": 2.04, "work_to_part_J_per_m2": 2.04, "work_to_part_before_sides_relax_J_per_m2": 2.57, "work_to_part_by_PET_MAD_J_per_m2": 1.6, "given_back_as_sides_relax_J_per_m2": {"film": 0.47, "ceramic": 0.07}, "contact_angle_degrees": 82, "metal_surface_energy_J_per_m2": 1.78, "ceramic_surface_energy_mean_of_both_faces_J_per_m2": 2.04, "first_layer_above_highest_ceramic_atom_angstrom": 2.43, "first_layer_to_nearest_ceramic_atom": {"N–B": {"least_angstrom": 2.75, "mean_angstrom": 3.05, "film_atoms": 5, "film_atoms_near_the_least": 3, "near_means_within_angstrom": 0.35}, "N–Y": {"least_angstrom": 2.42, "mean_angstrom": 2.81, "film_atoms": 5, "film_atoms_near_the_least": 3, "near_means_within_angstrom": 0.35}, "Ti–B": {"least_angstrom": 2.39, "mean_angstrom": 2.85, "film_atoms": 5, "film_atoms_near_the_least": 3, "near_means_within_angstrom": 0.35}, "Ti–Y": {"least_angstrom": 3.05, "mean_angstrom": 3.14, "film_atoms": 5, "film_atoms_near_the_least": 5, "near_means_within_angstrom": 0.35}}, "in_the_top_angstrom_of_a_cell_of_the_bare_face": "1 Y and 2 B", "area_angstrom2": 47.4, "film_principal_strains": [0.0461, 0.0156], "angle_as_laid_between_film_shortest_in_plane_bond_and_face_shortest_repeat_degrees": 25.9, "k_mesh": [4, 4, 1], "crystals": ["YB₂ is indexed in P6/mmm, with a = 3.294 Å, c = 3.857 Å, as DFT relaxed it. It started from the Crystallography Open Database's entry 1510853, which PET-MAD relaxed first."], "structure_relaxed_by_PET_MAD": {"cell_angstrom": [[2.933, -6.232, 0.0], [6.142, 3.116, 0.0], [0.0, 0.0, 26.951]], "elements": ["B", "B", "B", "Y", "Y", "Y", "B", "B", "B", "B", "B", "B", "Y", "Y", "Y", "B", "B", "B", "B", "B", "B", "Y", "Y", "Y", "B", "B", "B", "B", "B", "B", "Y", "Y", "Y", "B", "B", "B", "Ti", "Ti", "Ti", "Ti", "Ti", "N", "N", "N", "N", "N", "Ti", "Ti", "Ti", "Ti", "Ti", "N", "N", "N", "N", "N", "Ti", "Ti", "Ti", "Ti", "Ti", "N", "N", "N", "N", "N", "Ti", "Ti", "Ti", "Ti", "Ti", "N", "N", "N", "N", "N"], "positions_angstrom": [[0.643, -0.222, 5.525], [4.646, -3.338, 5.525], [5.716, -0.222, 5.525], [3.177, -1.092, 5.5], [4.247, 2.024, 5.5], [2.107, -4.208, 5.5], [6.774, 1.156, 6.014], [4.635, -5.076, 6.014], [5.704, -1.96, 6.014], [1.797, -2.36, 7.512], [2.867, 0.756, 7.512], [6.87, -2.36, 7.512], [0.259, -0.09, 7.958], [4.262, -3.206, 7.958], [5.332, -0.09, 7.958], [2.813, -0.966, 8.277], [6.816, -4.082, 8.277], [7.885, -0.966, 8.277], [3.9, -1.335, 9.867], [4.956, 1.782, 9.871], [2.819, -4.452, 9.864], [1.373, -2.208, 10.178], [2.447, 0.889, 10.208], [6.446, -2.217, 10.18], [3.86, -3.07, 10.617], [4.939, 0.049, 10.623], [8.936, -3.072, 10.619], [0.962, -0.326, 12.127], [4.99, -3.449, 12.102], [6.074, -0.319, 12.083], [3.582, -1.262, 12.676], [4.53, 1.931, 12.694], [2.432, -4.329, 12.65], [7.161, 1.08, 12.681], [4.91, -5.139, 12.667], [6.086, -2.036, 12.636], [8.93, -3.497, 15.279], [6.337, -1.629, 15.022], [6.926, -5.986, 15.354], [10.776, -1.023, 15.021], [11.126, -5.399, 15.221], [6.738, -3.856, 15.129], [4.214, -1.898, 15.1], [10.972, -3.242, 15.244], [8.56, -1.322, 15.071], [9.033, -5.675, 15.222], [9.098, -5.737, 17.279], [6.652, -3.766, 17.222], [4.282, -2.004, 17.212], [10.942, -3.174, 17.285], [8.549, -1.316, 17.2], [8.814, -3.502, 17.254], [6.408, -1.649, 17.19], [6.944, -6.003, 17.287], [10.688, -1.019, 17.184], [11.213, -5.392, 17.255], [8.814, -3.513, 19.339], [6.413, -1.643, 19.339], [6.944, -6.005, 19.339], [10.685, -1.02, 19.339], [11.216, -5.382, 19.339], [6.678, -3.824, 19.339], [4.277, -1.955, 19.339], [10.95, -3.201, 19.339], [8.549, -1.332, 19.339], [9.08, -5.694, 19.339], [9.08, -5.694, 21.452], [6.678, -3.824, 21.452], [4.277, -1.955, 21.452], [10.95, -3.201, 21.452], [8.549, -1.332, 21.452], [8.814, -3.513, 21.452], [6.413, -1.643, 21.452], [6.944, -6.005, 21.452], [10.685, -1.02, 21.452], [11.216, -5.382, 21.452]]}, "structure_relaxed_by_DFT": {"cell_angstrom": [[2.933, -6.232, 0.0], [6.142, 3.116, 0.0], [0.0, 0.0, 26.951]], "elements": ["B", "B", "B", "Y", "Y", "Y", "B", "B", "B", "B", "B", "B", "Y", "Y", "Y", "B", "B", "B", "B", "B", "B", "Y", "Y", "Y", "B", "B", "B", "B", "B", "B", "Y", "Y", "Y", "B", "B", "B", "Ti", "Ti", "Ti", "Ti", "Ti", "N", "N", "N", "N", "N", "Ti", "Ti", "Ti", "Ti", "Ti", "N", "N", "N", "N", "N", "Ti", "Ti", "Ti", "Ti", "Ti", "N", "N", "N", "N", "N", "Ti", "Ti", "Ti", "Ti", "Ti", "N", "N", "N", "N", "N"], "positions_angstrom": [[0.643, -0.222, 5.525], [4.646, -3.338, 5.525], [5.716, -0.222, 5.525], [3.177, -1.092, 5.5], [4.247, 2.024, 5.5], [2.107, -4.208, 5.5], [6.774, 1.156, 6.014], [4.635, -5.076, 6.014], [5.704, -1.96, 6.014], [1.797, -2.36, 7.512], [2.867, 0.756, 7.512], [6.87, -2.36, 7.512], [0.259, -0.09, 7.958], [4.262, -3.206, 7.958], [5.332, -0.09, 7.958], [2.813, -0.966, 8.277], [6.816, -4.082, 8.277], [7.885, -0.966, 8.277], [3.885, -1.331, 9.844], [4.949, 1.786, 9.852], [2.811, -4.447, 9.838], [1.354, -2.205, 10.153], [2.435, 0.894, 10.178], [6.43, -2.207, 10.146], [3.833, -3.07, 10.603], [4.918, 0.056, 10.606], [8.909, -3.07, 10.61], [0.94, -0.326, 12.108], [4.969, -3.44, 12.063], [6.047, -0.314, 12.031], [3.556, -1.252, 12.634], [4.486, 1.95, 12.667], [2.413, -4.326, 12.61], [7.136, 1.085, 12.67], [4.923, -5.149, 12.655], [6.055, -2.027, 12.609], [8.946, -3.471, 15.182], [6.334, -1.623, 14.949], [6.908, -5.971, 15.264], [10.768, -0.993, 14.956], [11.121, -5.404, 15.146], [6.731, -3.84, 15.073], [4.205, -1.891, 15.036], [10.964, -3.236, 15.19], [8.551, -1.312, 15.024], [9.023, -5.673, 15.158], [9.088, -5.733, 17.2], [6.669, -3.742, 17.152], [4.269, -1.994, 17.144], [10.938, -3.164, 17.21], [8.553, -1.309, 17.13], [8.813, -3.496, 17.17], [6.403, -1.642, 17.118], [6.939, -5.991, 17.201], [10.686, -1.009, 17.119], [11.206, -5.385, 17.177], [8.809, -3.512, 19.266], [6.408, -1.643, 19.266], [6.939, -6.005, 19.266], [10.68, -1.019, 19.266], [11.211, -5.382, 19.266], [6.673, -3.824, 19.266], [4.272, -1.954, 19.266], [10.945, -3.2, 19.266], [8.544, -1.331, 19.266], [9.075, -5.693, 19.266], [9.075, -5.693, 21.378], [6.673, -3.824, 21.378], [4.272, -1.954, 21.378], [10.945, -3.2, 21.378], [8.544, -1.331, 21.378], [8.809, -3.512, 21.378], [6.408, -1.643, 21.378], [6.939, -6.005, 21.378], [10.68, -1.019, 21.378], [11.211, -5.382, 21.378]]}, "notes_on_the_results": {"warnings": ["By PET-MAD's energies of known phases, these two would react, by 0.28 eV an atom. This is their contact before any new phase has grown."]}, "run_times": ["search of a film's placings with PET-MAD (76 atoms): 110 s on 16 vCPUs (AMD EPYC).", "r²SCAN+rVV10 relaxation of a slab, 5 runs (36 to 76 atoms): 45 to 159 s each on 16 vCPUs (Intel Xeon)."]}